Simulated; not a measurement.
{"material": "La₀.₅Y₀.₅LuO₃/LaSc₀.₇₅In₀.₂₅O₃ on LaSc₀.₇₅In₀.₂₅O₃(001)", "family": "junctions of perovskite oxides", "design": {"substrate": "LaSc0.75In0.25O3", "face": "001", "first": "La0.5Y0.5LuO3", "second": "LaSc0.75In0.25O3"}, "junction": "La₀.₅Y₀.₅LuO₃/LaSc₀.₇₅In₀.₂₅O₃ on LaSc₀.₇₅In₀.₂₅O₃(001)", "structure": "perovskite", "substrate": "LaSc₀.₇₅In₀.₂₅O₃", "face": "(001)", "method": {"program": "dft", "version": "0.2.0 for most permittivities and relaxations of superlattices", "settings": "PAW at 520 eV. Each layer is relaxed in r²SCAN as a strained bulk crystal. Its band edges are those of a dielectric-dependent hybrid, which is PBE0 with its share of exact exchange set once to the inverse of the layer's electronic permittivity in r²SCAN. r²SCAN adds the shifts from a finer k-mesh and from spin–orbit coupling. The potentials at the atoms of an r²SCAN superlattice line up the two layers, whose middles are held while the interfaces relax, and the barriers are the mean of its two interfaces'."}, "check_against_measurements": {"summary": "The barrier for holes was compared with five measured junctions (Schafranek et al., 2011; Treske et al., 2015; Baniecki et al., 2017; Kim et al., 2019; Hoffmann et al., 2026), which are too few for a verdict. Two of the five are photoemission values that their authors think 0.3 and 0.4 eV too small, and two more junctions were left out since laboratories disagree. Its mean error was 0.58 eV in a value, more than the measured values' mean size of 0.34 eV, and 0.43 eV in a change between two junctions, which beats predicting no change (0.73 eV) only through one of the five. Two barriers calculated as 1.1 eV were measured as 0.16 and 0.30 eV, and one calculated as −0.54 eV as 0.15 eV. HSE06, which hadn't been chosen beforehand, did better on the same five, with 0.37 eV in a value and 0.16 eV in a change. The barrier for electrons did worse than predicting no change, with a mean error of 1.2 eV on six junctions, whose values were derived from valence offsets and gaps, or from tunnelling fits that their authors call underestimates (Kim et al., 2017 and 2019; Cho et al., 2021). Alloys and the gaps are unchecked.", "properties": {"barrier for holes": {"bar": "missed, with too few cases, an error in a change of 0.43 eV, against a bar of 0.35 and 0.73 for predicting no change, and an error in a value of 0.58 eV, against a bar of 0.17", "least_change_taken_as_resolved": "0.75 eV"}}, "failed": {"barrier for electrons": "an error in a change of 0.83 eV, against a bar of 0.13 and 0.27 for predicting no change"}}, "warnings": "An alloy is one small ordered cell, the interfaces are undoped, and the atoms don't vibrate. Whether a layer could be grown, or would relax its strain, separate or take another structure, is untested. Each bulk layer keeps a centre of inversion, so a ferroelectric is calculated unpolarised. The superlattice's free planes can polarise. In five junctions with a titanate, barring their moves in the plane changed the r²SCAN line-up by up to 0.05 eV. Relaxed in the DFT code's r²SCAN, eleven alloys' lattice constants lay from 0.1% below to 0.8% above the interpolated ones, so an alloy's strains can be out by that much. Two B cations in equal amounts are in rock-salt order, whose gap may be far from a random alloy's. The layers share an AO plane at one interface and a BO₂ plane at the other, and the barriers are the mean of the two. Those planes leave no charge even where the cations' valences differ, so any electron gas is left out.", "definitions": "The barrier for electrons is the second layer's conduction edge less the first's, and that for holes is the first's valence edge less the second's. Of the four methods, the last is the result, and the only one that the check against measurements speaks of. The substrate only sets the lattice in the plane. Strain is positive under tension, against a lattice that in an alloy is interpolated linearly between calculated ones.", "barriers_from_the_first_layer_into_the_second_eV": {"r²SCAN": {"electrons": -0.784, "holes": 0.613}, "HSE06": {"electrons": -0.431, "holes": 0.294}, "dielectric-dependent hybrid": {"electrons": -0.499, "holes": 0.214}, "that hybrid with spin–orbit coupling": {"electrons": -0.485, "holes": 0.415}}, "calculated_alignment": "staggered (type II)", "layers": [{"material": "La₀.₅Y₀.₅LuO₃", "is_an_ordered_model_of_an_alloy": true, "strains_along_the_cell_vectors_in_the_plane_percent": [-1.29, -1.29], "principal_strains_in_the_plane_percent": [-1.29, -1.29], "strain_along_the_growth_percent": 1.8, "mean_bonds_A": {"Lu–O": 2.203}, "warning": "The spin–orbit shift of a valence edge with Lu 4f in it is r²SCAN's, and is too large. In LaLuO₃ the DFT code gives 0.21 eV in r²SCAN, and 0.04 eV in the hybrid itself.", "mean_B_O_B_angles_degrees": {"in the plane": 139.0, "across the plane": 136.9}, "electronic_permittivity_r2scan": 4.25, "share_of_exact_exchange": 0.235, "orbitals_of_the_edges_r2scan": {"valence": {"O 2p": 0.706, "Lu 5p": 0.009, "Lu 4f": 0.282}, "conduction": {"O 2s": 0.005, "O 2p": 0.047, "Lu 5d": 0.279, "La 5d": 0.171, "La 4f": 0.417, "Y 4d": 0.08}}, "gap_eV": {"r²SCAN": 4.734, "HSE06": 6.074, "dielectric-dependent hybrid": 6.651, "that hybrid with spin–orbit coupling": 6.44}, "structure_before_relaxing_A": {"symbols": ["O", "O", "O", "O", "O", "O", "O", "O", "O", "O", "O", "O", "Lu", "Lu", "Lu", "Lu", "La", "Y", "La", "Y"], "cell": [[5.759, 0.0, 0.0], [0.0, 5.759, 0.0], [0.0, 0.0, 8.315305]], "positions": [[1.295775, 1.583725, -0.207871], [4.175275, 1.295775, 0.207871], [1.583725, 4.463225, -0.207871], [4.463225, 4.175275, 0.207871], [0.287967, 0.0, 2.078826], [2.591533, 2.8795, 2.078826], [1.295775, 1.583725, 4.365523], [4.175275, 1.295775, 3.949782], [1.583725, 4.463225, 4.365523], [4.463225, 4.175275, 3.949782], [-0.287967, 0.0, 6.236479], [3.167467, 2.8795, 6.236479], [0.0, 0.0, 0.0], [2.8795, 2.8795, 0.0], [0.0, 0.0, 4.157653], [2.8795, 2.8795, 4.157653], [2.8795, 0.0, 2.078826], [0.0, 2.8795, 2.078826], [2.8795, 0.0, 6.236479], [0.0, 2.8795, 6.236479]]}, "structure_after_relaxing_A": {"symbols": ["O", "O", "O", "O", "O", "O", "O", "O", "O", "O", "O", "O", "Lu", "Lu", "Lu", "Lu", "La", "Y", "La", "Y"], "cell": [[5.759, 0.0, 0.0], [0.0, 5.759, 0.0], [0.0, 0.0, 8.399807]], "positions": [[1.096068, 1.790045, 7.75942], [4.001483, 1.126111, 0.56162], [1.757517, 4.632889, 7.838187], [4.662932, 3.968955, 0.640388], [0.667365, 0.412909, 2.099952], [2.045196, 3.148189, 2.099952], [1.096068, 1.790045, 4.840291], [4.001483, 1.126111, 3.638283], [1.757517, 4.632889, 4.761524], [4.662932, 3.968955, 3.559516], [5.091635, -0.412909, 6.299856], [3.713804, 2.610811, 6.299856], [0.0, 0.0, -0.0], [2.8795, 2.8795, -0.0], [0.0, 0.0, 4.199904], [2.8795, 2.8795, 4.199904], [2.949938, -0.280697, 2.099952], [-0.121229, 2.593756, 2.099952], [2.809062, 0.280697, 6.299856], [0.121229, 3.165244, 6.299856]]}}, {"material": "LaSc₀.₇₅In₀.₂₅O₃", "is_an_ordered_model_of_an_alloy": true, "strains_along_the_cell_vectors_in_the_plane_percent": [0.0, 0.0], "principal_strains_in_the_plane_percent": [0.0, 0.0], "strain_along_the_growth_percent": -0.08, "mean_bonds_A": {"In–O": 2.158, "Sc–O": 2.107}, "mean_B_O_B_angles_degrees": {"in the plane": 148.2, "across the plane": 146.2}, "electronic_permittivity_r2scan": 4.57, "share_of_exact_exchange": 0.219, "orbitals_of_the_edges_r2scan": {"valence": {"O 2p": 0.938, "In 4d": 0.015, "Sc 3d": 0.006, "La 5p": 0.021, "La 5d": 0.012}, "conduction": {"O 2p": 0.028, "Sc 3d": 0.597, "La 5d": 0.078, "La 4f": 0.295}}, "gap_eV": {"r²SCAN": 4.562, "HSE06": 5.937, "dielectric-dependent hybrid": 6.367, "that hybrid with spin–orbit coupling": 6.37}, "structure_before_relaxing_A": {"symbols": ["O", "O", "O", "O", "O", "O", "O", "O", "O", "O", "O", "O", "In", "Sc", "Sc", "Sc", "La", "La", "La", "La"], "cell": [[5.759, 0.0, 0.0], [0.0, 5.759, 0.0], [0.0, 0.0, 8.145]], "positions": [[1.295775, 1.583725, -0.203611], [4.175275, 1.295775, 0.203611], [1.583725, 4.463225, -0.203611], [4.463225, 4.175275, 0.203611], [0.287969, 0.0, 2.03625], [2.591531, 2.8795, 2.03625], [1.295775, 1.583725, 4.276111], [4.175275, 1.295775, 3.868889], [1.583725, 4.463225, 4.276111], [4.463225, 4.175275, 3.868889], [-0.287969, 0.0, 6.10875], [3.167469, 2.8795, 6.10875], [0.0, 0.0, 0.0], [2.8795, 2.8795, 0.0], [0.0, 0.0, 4.0725], [2.8795, 2.8795, 4.0725], [2.8795, 0.0, 2.03625], [0.0, 2.8795, 2.03625], [2.8795, 0.0, 6.10875], [0.0, 2.8795, 6.10875]]}, "structure_after_relaxing_A": {"symbols": ["O", "O", "O", "O", "O", "O", "O", "O", "O", "O", "O", "O", "In", "Sc", "Sc", "Sc", "La", "La", "La", "La"], "cell": [[5.759, 0.0, 0.0], [-0.0, 5.759, 0.0], [-0.003868, -0.005458, 8.13837]], "positions": [[1.183511, 1.737525, 7.692084], [4.015991, 1.181453, 0.455403], [1.739142, 4.572089, 7.682967], [4.571622, 4.016017, 0.446286], [0.591796, 0.193864, 2.073004], [2.298859, 3.069433, 2.038697], [1.189447, 1.693739, 4.503311], [4.068217, 1.182458, 3.642292], [1.686915, 4.571083, 4.496078], [4.565685, 4.059802, 3.635059], [5.163336, -0.199322, 6.065366], [3.456273, 2.684109, 6.099673], [0.0, 0.0, 0.0], [2.8795, 2.8795, 0.0], [-0.001934, -0.002729, 4.069185], [2.877566, 2.876771, 4.069185], [2.941486, -0.244547, 2.051728], [-0.056803, 2.638527, 2.04786], [2.813646, 0.239089, 6.086642], [0.052935, 3.115015, 6.09051]]}}], "superlattice": {"thicknesses_A": {"La₀.₅Y₀.₅LuO₃": 23.1, "LaSc₀.₇₅In₀.₂₅O₃": 26.4}, "atoms_held": [1, 3, 6, 8, 11, 14, 17, 20, 23, 26, 29, 31, 34, 36, 39, 42, 45, 48, 51, 53, 56, 59, 63, 66, 70, 73, 76, 79, 82, 85, 89, 92, 95, 98, 102, 105, 108, 111, 115, 118], "structure_before_relaxing_A": {"symbols": ["O", "O", "O", "O", "O", "O", "O", "O", "O", "O", "O", "O", "O", "O", "O", "O", "O", "O", "O", "O", "O", "O", "O", "O", "O", "O", "O", "O", "O", "O", "O", "O", "O", "Lu", "Lu", "Lu", "Lu", "Lu", "Lu", "Lu", "Lu", "Lu", "Lu", "Lu", "La", "La", "La", "Y", "Y", "Y", "La", "La", "Y", "Y", "Y", "O", "O", "O", "O", "O", "O", "O", "O", "O", "O", "O", "O", "O", "O", "O", "O", "O", "O", "O", "O", "O", "O", "O", "O", "O", "O", "O", "O", "O", "O", "O", "O", "O", "O", "O", "O", "O", "O", "O", "In", "In", "In", "Sc", "Sc", "Sc", "Sc", "Sc", "Sc", "Sc", "Sc", "Sc", "Sc", "La", "La", "La", "La", "La", "La", "La", "La", "La", "La", "La", "La", "La"], "cell": [[5.759, 0.0, 0.0], [0.0, 5.759, 0.0], [-0.012571, -0.017738, 49.549172]], "positions": [[1.083497, 1.772307, 48.908784], [1.096068, 1.790045, 7.75942], [1.096068, 1.790045, 16.159227], [4.001483, 1.126111, 8.961427], [4.001483, 1.126111, 17.361234], [1.744946, 4.61515, 48.987551], [1.757517, 4.632889, 7.838187], [1.757517, 4.632889, 16.237994], [4.662932, 3.968955, 9.040195], [4.662932, 3.968955, 17.440002], [0.667365, 0.412909, 2.099952], [0.667365, 0.412909, 10.499759], [0.667365, 0.412909, 18.899566], [2.045196, 3.148189, 2.099952], [2.045196, 3.148189, 10.499759], [2.045196, 3.148189, 18.899566], [1.096068, 1.790045, 4.840291], [1.096068, 1.790045, 13.240098], [1.096068, 1.790045, 21.639905], [4.001483, 1.126111, 3.638283], [4.001483, 1.126111, 12.03809], [4.001483, 1.126111, 20.437897], [1.757517, 4.632889, 4.761524], [1.757517, 4.632889, 13.161331], [1.757517, 4.632889, 21.561138], [4.662932, 3.968955, 3.559516], [4.662932, 3.968955, 11.959323], [4.662932, 3.968955, 20.35913], [5.091635, 5.346091, 6.299856], [5.091635, 5.346091, 14.699663], [3.713804, 2.610811, 6.299856], [3.713804, 2.610811, 14.699663], [3.713804, 2.610811, 23.09947], [0.0, 0.0, -0.0], [0.0, 0.0, 8.399807], [0.0, 0.0, 16.799614], [2.8795, 2.8795, 8.399807], [2.8795, 2.8795, 16.799614], [0.0, 0.0, 4.199904], [0.0, 0.0, 12.599711], [0.0, 0.0, 20.999518], [2.8795, 2.8795, 4.199904], [2.8795, 2.8795, 12.599711], [2.8795, 2.8795, 20.999518], [2.949938, 5.478303, 2.099952], [2.949938, 5.478303, 10.499759], [2.949938, 5.478303, 18.899566], [5.637771, 2.593756, 2.099952], [5.637771, 2.593756, 10.499759], [5.637771, 2.593756, 18.899566], [2.809062, 0.280697, 6.299856], [2.809062, 0.280697, 14.699663], [0.121229, 3.165244, 6.299856], [0.121229, 3.165244, 14.699663], [0.121229, 3.165244, 23.09947], [1.186412, 1.741619, 24.687776], [1.182544, 1.736161, 32.826146], [1.178676, 1.730703, 40.964516], [4.015024, 1.180089, 25.589465], [4.011156, 1.174631, 33.727835], [4.007288, 1.169173, 41.866205], [4.015991, 1.181453, 0.455403], [1.742043, 4.576183, 24.678659], [1.738175, 4.570725, 32.817029], [1.734307, 4.565267, 40.955399], [4.570655, 4.014653, 25.580348], [4.566787, 4.009195, 33.718718], [4.562919, 4.003737, 41.857088], [4.571622, 4.016017, 0.446286], [0.590829, 0.1925, 27.207066], [0.586961, 0.187042, 35.345436], [0.583093, 0.181584, 43.483806], [2.297892, 3.068069, 27.172759], [2.294024, 3.062611, 35.311129], [2.290156, 3.057153, 43.449499], [1.18848, 1.692375, 29.637373], [1.184612, 1.686917, 37.775743], [1.180744, 1.681459, 45.914113], [4.06725, 1.181094, 28.776354], [4.063382, 1.175636, 36.914724], [4.059514, 1.170178, 45.053094], [1.685948, 4.569719, 29.63014], [1.68208, 4.564261, 37.76851], [1.678212, 4.558803, 45.90688], [4.564718, 4.058438, 28.769121], [4.56085, 4.05298, 36.907491], [4.556982, 4.047522, 45.045861], [5.166237, 5.563772, 23.061058], [5.162369, 5.558314, 31.199428], [5.158501, 5.552856, 39.337798], [5.154633, 5.547398, 47.476168], [3.455306, 2.682745, 31.233735], [3.451438, 2.677287, 39.372105], [3.44757, 2.671829, 47.510475], [-0.000967, -0.001364, 25.134062], [-0.004835, -0.006822, 33.272432], [-0.008703, -0.01228, 41.410802], [2.878533, 2.878136, 25.134062], [2.874665, 2.872678, 33.272432], [2.870797, 2.86722, 41.410802], [2.8795, 2.8795, 0.0], [-0.002901, -0.004093, 29.203247], [-0.006769, -0.009551, 37.341617], [-0.010637, -0.015009, 45.479987], [2.876599, 2.875407, 29.203247], [2.872731, 2.869949, 37.341617], [2.868863, 2.864491, 45.479987], [2.940519, 5.513089, 27.18579], [2.936651, 5.507631, 35.32416], [2.932783, 5.502173, 43.46253], [5.70123, 2.637163, 27.181922], [5.697362, 2.631705, 35.320292], [5.693494, 2.626247, 43.458662], [2.816547, 0.243183, 23.082334], [2.812679, 0.237725, 31.220704], [2.808811, 0.232267, 39.359074], [2.804943, 0.226809, 47.497444], [0.051968, 3.113651, 31.224572], [0.0481, 3.108193, 39.362942], [0.044232, 3.102735, 47.501312]]}, "structure_after_relaxing_A": {"symbols": ["O", "O", "O", "O", "O", "O", "O", "O", "O", "O", "O", "O", "O", "O", "O", "O", "O", "O", "O", "O", "O", "O", "O", "O", "O", "O", "O", "O", "O", "O", "O", "O", "O", "Lu", "Lu", "Lu", "Lu", "Lu", "Lu", "Lu", "Lu", "Lu", "Lu", "Lu", "La", "La", "La", "Y", "Y", "Y", "La", "La", "Y", "Y", "Y", "O", "O", "O", "O", "O", "O", "O", "O", "O", "O", "O", "O", "O", "O", "O", "O", "O", "O", "O", "O", "O", "O", "O", "O", "O", "O", "O", "O", "O", "O", "O", "O", "O", "O", "O", "O", "O", "O", "O", "In", "In", "In", "Sc", "Sc", "Sc", "Sc", "Sc", "Sc", "Sc", "Sc", "Sc", "Sc", "La", "La", "La", "La", "La", "La", "La", "La", "La", "La", "La", "La", "La"], "cell": [[5.759, 0.0, 0.0], [0.0, 5.759, 0.0], [-0.012571, -0.017738, 49.549172]], "positions": [[1.218108, 1.72778, 49.043159], [1.096068, 1.790045, 7.75942], [1.10248, 1.789693, 16.148759], [4.001483, 1.126111, 8.961427], [4.029628, 1.164642, 17.39231], [1.820568, 4.60976, 49.123582], [1.757517, 4.632889, 7.838187], [1.746833, 4.630951, 16.230418], [4.662932, 3.968955, 9.040195], [4.636473, 4.00285, 17.460083], [0.664676, 0.411328, 2.132597], [0.667365, 0.412909, 10.499759], [0.692887, 0.436265, 18.895903], [2.059779, 3.142732, 2.066583], [2.045196, 3.148189, 10.499759], [2.030956, 3.148189, 18.911902], [1.09413, 1.786573, 4.841094], [1.096068, 1.790045, 13.240098], [1.091838, 1.837042, 21.741297], [3.991692, 1.13096, 3.613798], [4.001483, 1.126111, 12.03809], [4.072524, 1.201181, 20.41223], [1.729945, 4.616753, 4.770995], [1.757517, 4.632889, 13.161331], [1.910293, 4.778768, 21.427212], [4.637424, 3.98866, 3.497666], [4.662932, 3.968955, 11.959323], [4.677911, 3.997745, 20.385994], [5.078227, 5.34282, 6.300186], [5.091635, 5.346091, 14.699663], [3.71509, 2.610099, 6.285915], [3.713804, 2.610811, 14.699663], [3.642422, 2.618141, 23.127011], [0.036889, -0.003416, 0.066451], [0.0, 0.0, 8.399807], [0.004586, 0.010572, 16.804836], [2.8795, 2.8795, 8.399807], [2.86729, 2.885732, 16.810861], [-0.016576, 0.003543, 4.205784], [0.0, 0.0, 12.599711], [0.043126, 0.019966, 20.977089], [2.872067, 2.884193, 4.18037], [2.8795, 2.8795, 12.599711], [2.858416, 2.891513, 20.998802], [2.948375, 5.493011, 2.049701], [2.949938, 5.478303, 10.499759], [2.969678, 5.488233, 18.932091], [5.61886, 2.595488, 2.063156], [5.637771, 2.593756, 10.499759], [5.597231, 2.601945, 18.902536], [2.797869, 0.28362, 6.292598], [2.809062, 0.280697, 14.699663], [0.12758, 3.165777, 6.303293], [0.121229, 3.165244, 14.699663], [0.047963, 3.140771, 23.206712], [1.102698, 1.780592, 24.694361], [1.182544, 1.736161, 32.826146], [1.179489, 1.731396, 40.96675], [3.960609, 1.126553, 25.58725], [4.011156, 1.174631, 33.727835], [4.006709, 1.168453, 41.869139], [4.063326, 1.235257, 0.553168], [1.691107, 4.512832, 24.620531], [1.738175, 4.570725, 32.817029], [1.736278, 4.566148, 40.956371], [4.557199, 3.989307, 25.597697], [4.566787, 4.009195, 33.718718], [4.56711, 4.002066, 41.858254], [4.629543, 3.963633, 0.555517], [0.582669, 0.168652, 27.187166], [0.586961, 0.187042, 35.345436], [0.580962, 0.182176, 43.488898], [2.301797, 3.051134, 27.166831], [2.294024, 3.062611, 35.311129], [2.296465, 3.061452, 43.455117], [1.193197, 1.678291, 29.629195], [1.184612, 1.686917, 37.775743], [1.181127, 1.688595, 45.904345], [4.070447, 1.163643, 28.781665], [4.063382, 1.175636, 36.914724], [4.059176, 1.171337, 45.069323], [1.694979, 4.560642, 29.621925], [1.68208, 4.564261, 37.76851], [1.680447, 4.563625, 45.90954], [4.572434, 4.040301, 28.773816], [4.56085, 4.05298, 36.907491], [4.559924, 4.049563, 45.049869], [5.139978, 5.352307, 23.057893], [5.167944, 5.550003, 31.196482], [5.158501, 5.552856, 39.337798], [5.166134, 5.544997, 47.503802], [3.455934, 2.675329, 31.232623], [3.451438, 2.677287, 39.372105], [3.467718, 2.681652, 47.53178], [-0.024931, -0.015281, 25.107517], [-0.004835, -0.006822, 33.272432], [-0.008058, -0.012384, 41.414298], [2.882208, 2.863974, 25.121591], [2.874665, 2.872678, 33.272432], [2.873668, 2.868546, 41.414928], [2.861278, 2.884374, 0.055387], [0.000301, -0.01842, 29.198011], [-0.006769, -0.009551, 37.341617], [-0.011053, -0.016988, 45.493308], [2.882445, 2.858617, 29.202086], [2.872731, 2.869949, 37.341617], [2.875067, 2.874996, 45.492365], [2.938309, 5.486835, 27.212457], [2.936651, 5.507631, 35.32416], [2.932285, 5.506035, 43.468072], [5.711846, 2.617861, 27.169939], [5.697362, 2.631705, 35.320292], [5.700468, 2.626176, 43.465413], [2.824438, 0.262069, 23.137934], [2.816527, 0.230276, 31.222933], [2.808811, 0.232267, 39.359074], [2.817248, 0.247498, 47.482426], [0.05284, 3.10621, 31.219824], [0.0481, 3.108193, 39.362942], [0.047032, 3.089025, 47.501296]]}}, "run_times": ["r²SCAN relaxation of a strained layer in the DFT code, 4 runs (20 atoms): 95 to 300 s each on 16 vCPUs (Intel Xeon).", "r²SCAN bands and permittivity of a strained layer in the DFT code, 2 runs (20 atoms): 217 to 223 s each on 16 vCPUs (Intel Xeon).", "r²SCAN, HSE06, dielectric-dependent hybrid and spin–orbit levels of a strained layer in the DFT code, 2 runs (20 atoms): 236 to 395 s each on 16 vCPUs (AMD EPYC, Intel Xeon).", "r²SCAN relaxation of the superlattice (120 atoms): 346 s on 16 vCPUs (Intel Xeon)."]}